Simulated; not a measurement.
{"formula": "Sr3Rh4Cu2", "space_group": "C2/m", "property": "magnetic moments under pressure", "method": {"name": "r²SCAN, from cells of slightly less and more volume with the shape and atoms relaxed, at 0 K", "program": "dft", "known_error": "In our tests of r²SCAN on three strongly magnetic metals, the net moment's fall with pressure was within 12% of the measured one in two of them, but three times too small in YFe₂, and in 29 crystals whose d ln m/d ln V was 1 or more, another meta-GGA found no magnetic order in half, and typically differed by a factor of two in the rest."}, "caution": "The crystal's structure or ground state is in some doubt; see the notes after the results.", "values": {"log_moment_slope_with_log_volume": 2.01, "hydrostatic_bulk_modulus_GPa": 76.6}, "structure": {"cell": {"a": 10.801, "b": 4.407, "c": 8.423, "beta": 104.11}, "sites": [["Sr", "2a", 0, 0, 0], ["Sr", "4i", 0.3756, 0, 0.6242], ["Rh", "4i", 0.0846, 0, 0.6309], ["Rh", "4i", 0.243, 0, 0.9182], ["Cu", "4i", 0.3291, 0, 0.2306]], "relaxed_in": "r²SCAN", "starting_structure": "a calculated one from the Alexandria database"}, "ground_state": {"method": "r²SCAN", "program": "dft", "energy_above_hull_meV_per_atom": 32, "magnetic_order": "antiferromagnetic", "kind_of_order_is_decided_in_this_method": false}, "notes_on_the_results": {"notes": ["With 2% less and more volume (steps of 0.02 in ln V), and the shape and atoms relaxed, in the same magnetic order, the pressure changes by +1.60 and −1.46 GPa, which is a bulk modulus of 76.6 GPa. Each 1% of volume changes a by 0.48%, b by 0.28% and c by 0.27%, and the angles too.", "The integral of the spin density's size, which is 0.23 μB per atom, changes by −3.82% when squeezed and by +4.22% when stretched, so d ln m/d ln V is 2.01.", "The remaining notes are on the crystal's structure and ground state.", "The magnetic order is undecided, since the lowest states are too close to rank with confidence. DFT often gives a metal weak moments that the real one lacks, so this one's may not be real.", "The ground state leaves out spin–orbit coupling, which is strong on Rh, and can change or remove the moments, and with them the order and any gap."]}, "run_times": {"this_property": ["r²SCAN relaxation in a fixed cell, 9 runs (18 atoms, 240 k-points, spin-polarised): from 45 s (2 steps) to 2.7 min (4 steps) on 16 vCPUs, summing to 12 min."]}}